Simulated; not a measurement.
{"formula": "Sr2ErMoO6", "space_group": "P2_1/c", "property": "electric field gradients and quadrupole couplings", "method": {"name": "r²SCAN+U (U = 2.7 eV on Mo)", "program": "our DFT code", "known_error": "In our tests on 74 crystals, none a known magnet or with a U, 83 quadrupole couplings lay typically 10% from the measured ones, but small ones can be far off, and in four salts with nearly degenerate d orbitals Fe's Mössbauer splittings were mostly 1.6 to 3 times too large."}, "notes": ["The gradients are for atoms at rest. Vzz is the tensor's principal value of largest size. A coupling is the size of eQVzz/h, for the isotope's tabulated quadrupole moment Q (Stone, IAEA, INDC(NDS)-0833, 2021). A site's number counts its element's sites in the structure's order.", "The gradients are those of the magnetic state, whose order, uneven filling of the orbitals or slight distortion can give a site a gradient or an asymmetry that the structure's symmetry forbids. Where it makes a site's atoms differ, the largest is given. An NQR line leaves out the hyperfine field of that order, which would split it.", "Any hyperfine field from the 4f moments of Er is left out.", "The remaining notes are on the crystal's structure and ground state.", "Er is calculated as trivalent, with its 4f electrons held in the core, so their moment and levels are left out. Its PAW file is pslibrary's, regenerated with an added f projector that was set by agreement with VASP.", "The gap in r²SCAN+U may be too narrow, but a U on Mo or W can also open a gap in a crystal that is really a metal.", "r²SCAN+U can choose the wrong magnetic order, or give one to a crystal that really has none.", "A U can give moments to a compound with one d electron that really has none, as it does the metal SrVO₃, and VO₂, whose ions really pair."], "caution": "Some of these results are doubtful; see the notes after them.", "values": {"sites": {"Sr": {"Vzz_1e21_V_per_m2": -4.82, "asymmetry": 0.51, "isotope": "87Sr", "quadrupole_coupling_size_MHz": 35.6, "highest_NQR_line_MHz": 5.8}, "Er": {"Vzz_1e21_V_per_m2": null}, "Mo": {"Vzz_1e21_V_per_m2": 9.64, "asymmetry": 0.22, "isotope": "95Mo", "quadrupole_coupling_size_MHz": 5.13, "highest_NQR_line_MHz": 1.52}, "O1": {"Vzz_1e21_V_per_m2": -2.22, "asymmetry": 0.95, "Vzz_axis": "at 84° to its shortest bond (to Mo)", "isotope": "17O", "quadrupole_coupling_size_MHz": 1.38, "highest_NQR_line_MHz": 0.367}, "O2": {"Vzz_1e21_V_per_m2": -0.74, "asymmetry": 0.67, "Vzz_axis": "at 80° to its shortest bond (to Mo)", "isotope": "17O", "quadrupole_coupling_size_MHz": 0.461, "highest_NQR_line_MHz": 0.129}, "O3": {"Vzz_1e21_V_per_m2": -2.72, "asymmetry": 0.47, "Vzz_axis": "at 85° to its shortest bond (to Mo)", "isotope": "17O", "quadrupole_coupling_size_MHz": 1.68, "highest_NQR_line_MHz": 0.485}}}, "structure": {"cell": {"a": 5.75, "b": 5.797, "c": 10.004, "beta": 124.53}, "sites": [["Sr", "4e", 0.2561, 0.0351, 0.7522], ["Er", "2a", 0, 0, 0], ["Mo", "2d", 0.5, 0, 0.5], ["O", "4e", 0.1916, 0.018, 0.2622], ["O", "4e", 0.2623, 0.6907, 0.0329], ["O", "4e", 0.3426, 0.2191, 0.0389]], "relaxed_in": "r²SCAN+U (U = 2.7 eV on Mo)", "starting_structure": "a calculated one from the Materials Project"}, "ground_state": {"method": "r²SCAN+U", "program": "our DFT code", "energy_above_hull_meV_per_atom": 0, "magnetic_order_without_4f_moments": "ferromagnetic"}, "notes_on_the_results": {"notes": ["In 10²¹ V/m², Vzz comes out as +10.9 (asymmetry 0.35) at Er. That isn't given as a value, since the 4f electrons are frozen as a round shell, which leaves out their own gradient.", "By Löwdin's projections, O1's p orbital along the axis of Vzz holds 1.71 electrons, and the two across it 1.64 each on average; O2's p orbital along the axis of Vzz holds 1.66 electrons, and the two across it 1.64 each on average; O3's p orbital along the axis of Vzz holds 1.71 electrons, and the two across it 1.64 each on average. These counts move charge from anions to cations, so they compare only between sites with like neighbours, and to about 0.03 electron. In our tests an imbalance of under 0.2 electron followed the gradient poorly.", "Where the asymmetry is near 1, Vzz's sign and axis say little.", "The remaining notes are on the crystal's structure and ground state.", "The electrons with a U may settle in several states, and this is the lowest that a search found in this cell."]}, "run_times": {"this_property": ["Our DFT code, r²SCAN+U single point with electric field gradients (20 atoms, 192 k-points, spin-polarised): 39 s on 16 vCPUs (AMD EPYC).", "Our DFT code, r²SCAN+U single point (20 atoms, 192 k-points, spin-polarised): 41 s on 16 vCPUs (AMD EPYC).", "Together these used 21 vCPU-minutes."]}}